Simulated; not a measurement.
{"step": "Ir(EtCp)(cod)* → Ir(cyclo[CCH2CH2CHCHCH2CH2CH])(EtCp)* + H*", "covered_by": "CO*, 9 in the cell, or 5.6 a nm²", "abbreviations": {"EtCp": "ethylcyclopentadienyl, C7H9", "cod": "1,5-cyclooctadiene, C8H12"}, "face": "Ir(111)", "about": "Part of a network of reactions for the thermal atomic layer deposition of Ir on itself. The slab was cut from the crystal at rev-vdW-DF2's lattice (a = 3.859 Å), and is 11.1 Å thick, with its lowest 67% of atoms held. In rev-vdW-DF2's tests of this slab with Cl, CO and an adatom, a finer k-mesh than the energies' moved an energy of adsorption by up to 0.02 eV (1.0%), a wider cell (where the site was the same) by 0.05 eV (2.3%), and more held layers by 0.06 eV (2.9%), where the percentages are of those energies' mean size.", "method": "Plane-wave PAW DFT in our DFT code. rev-vdW-DF2 made the structures and vibrations, from starts that learned potentials proposed, and r²SCAN+rVV10, optB88-vdW and RPBE are single points on those structures. optB88-vdW is close kin to rev-vdW-DF2, so their agreement shows little. RPBE has no dispersion, so it binds large fragments too weakly, to the slab and to each other. A star marks what is adsorbed. Energies are electronic, with no zero-point energy unless they say so. PET-MAD ran with D3 dispersion. The slab is Ir150, with its lowest 100 atoms held, in a cell of 1.61 nm² by 30 Å, with a dipole correction. Its k-mesh is 2×2 shifted for structures and 3×3 shifted for energies, which are extrapolated from a Gaussian smearing of 0.2 eV. Each energy had a search for lower electronic states. rev-vdW-DF2's also tested for a magnet, and the other methods have spin only where it found one. In a bond or a structure the slab's atoms are marked (s) and the layer's (l), and z is from the slab's highest atom under the layer alone. Atoms count as bonded within 1.22 times the sum of their covalent radii plus 0.1 Å, and hollows of different stacking aren't told apart. Wavenumbers are with the slab held still, so by the reduced mass the stretch of a bond to one of its atoms is too low, by up to about half where that atom is much the lighter. The layer is held still too, so the stretch of a heavy atom's bond to one of its light atoms can be several times too low. The layer's copies are spectators, and whatever the equation names is added to them. Every structure has that same count, which stay whole on the slab but are arranged anew, and its energy is taken against the layer alone, as its own search arranged it, which needn't be the lowest way. What is added can squeeze the spectators into the rest of a small cell, which can cost more than on a wide face at this coverage. Only a metal atom that is added, bare or in a complex, may bond to spectators, and not if one of its ligands is their like. Any other bond to one counts as another species, and so as another step. Whether such a layer would form, or last at a process's temperature, isn't tested here. Each reactant and product is at its lowest found, in a cell of its own with the whole layer. But Ir(EtCp)(cod)* was sought by landing the free molecule, so a lower form may lie behind a barrier. A path may pass through such a form, and the values still count from the given one.", "the_layer_alone_in_rev-vdW-DF2": {"copies_by_their_bonds": {"C to 1 Ir": 9}}, "search": "The learned potential PET-MAD began 18 scans and 40 guesses with the bonds half made, tried tops in 64 further arrangements of the spectators, and refined the lowest. DFT tried 2 of its lowest paths, and a lower one may exist. Moves between sites, of the spectators too, are taken to be faster than the step.", "known_errors": ["Against 15 barriers of small molecules on Ru, Rh, Ir and NiAl, derived from measurements (three are those of functionals that match molecular beams, one of them RPBE), the mean absolute error was 0.41 eV (46% of the mean size) in rev-vdW-DF2, 0.50 (55%) in r²SCAN+rVV10, 0.35 (39%) in optB88-vdW and 0.16 (18%) in RPBE. On average rev-vdW-DF2 put the 7 from the gas 0.56 eV (77%) too low, the 5 splittings on the surface 0.29 eV (31%) too low and the 3 recombinations 0.28 eV (22%) too high. In rev-vdW-DF2, 29 differences between them of over 0.2 eV (0.87 on average) were 58% off, and 86% had the right sign. So rev-vdW-DF2 missed our pass mark (0.2 eV and 25%, with differences under 50% off and 85% right in sign). RPBE met it. Trends between faces are barely tested. No measured case had a halogen, a precursor or a large ligand, or was on Mo or a silicide.", "In all 26 whole reactions that were checked against tabulated enthalpies (of metal halides, carbonyls and RuO₄), all four methods put the way from the gaseous precursor to the film too far uphill, by a mean 1.6 to 1.9 eV a molecule (47% to 57% of the mean size). Their spread doesn't show this error, and how it's shared among the steps is unknown.", "That check is of clean faces. Among spectators only two values were checked, water's binding among O on Ru and CO's barrier to burning among O on Rh (with 0.44 of a layer, against the measured 0.5), and the mean absolute error was 0.18 eV (20% of the mean size) in rev-vdW-DF2, 0.33 (37%) in r²SCAN+rVV10, 0.18 (21%) in optB88-vdW and 0.27 (30%) in RPBE. These are too few for a pass.", "A lower arrangement may exist. A fragment that is no step's reactant has seldom had such a start.", "Of 161 random states and tops on covered faces, a search twice as long from another seed found one lower by over 0.1 eV for 29 (18%), by 1.12 eV at most, and only a higher one for 25. It found one for 1 of the 2 that had none.", "In 14 random cases with no spin in the narrower cells, VASP's r²SCAN+rVV10 gave the saddles' heights over their two ends within 0.008 eV of this program's on average (1.0% of their mean size), and 0.04 eV at worst."], "outcome": "The top is a saddle that was converged on DFT's forces, with a negative curvature along its mode. DFT relaxations from its two sides gave the structures before and after it. Those could stop at 0.05 eV/Å, so either may be a shelf and no true minimum.", "top_above_the_reactants_eV": {"covered": {"rev-vdW-DF2": 1.09, "r²SCAN+rVV10": 0.95, "optB88-vdW": 1.19, "RPBE": 2.14, "range": "1.19 eV, 89% of their mean size (0.24 eV without RPBE)"}, "clean": {"rev-vdW-DF2": 0.51, "r²SCAN+rVV10": 0.4, "optB88-vdW": 0.58, "RPBE": 1.08}}, "top_above_the_free_molecule_eV": {"covered": {"rev-vdW-DF2": -0.32, "r²SCAN+rVV10": -0.82, "optB88-vdW": -0.47, "RPBE": 2.88, "range": "3.70 eV, 330% of their mean size (0.50 eV without RPBE)", "signs": "differ, but only by RPBE's"}, "clean": {"rev-vdW-DF2": -0.83, "r²SCAN+rVV10": -1.25, "optB88-vdW": -0.88, "RPBE": 1.32}}, "rise_of_the_top_from_the_clean_face_eV": {"rev-vdW-DF2": 0.5, "r²SCAN+rVV10": 0.43, "optB88-vdW": 0.41, "RPBE": 1.56, "range": "1.15 eV, 159% of their mean size (0.09 eV without RPBE)", "signs": "agree"}, "rates": {"about": "By transition-state theory, at kT/h over the highest in free energy of the top and the two sides, with no tunnelling, diffusion or count of equivalent paths. Where two fragments meet, a constant is per site, and is to be multiplied by both coverages. The adsorbate's atoms vibrate harmonically on a rigid slab, with imaginary modes and those under 50 cm⁻¹ raised to that, which understates the entropy of what is loosely bound. They leave out the layer's own vibrations and the entropy of its arrangements. The products apart have no energy here, so no rise to them is counted.", "°C": [200, 300, 400], "forward": {"rev-vdW-DF2_zero_point_change_to_the_top_eV": -0.23, "rev-vdW-DF2_prefactor_over_the_top_at_300_°C_per_s": "1.5e+12", "log10_rate_constant_per_s": {"rev-vdW-DF2": [2.9, 4.6, 5.8], "r²SCAN+rVV10": [4.4, 5.8, 6.8], "optB88-vdW": [1.9, 3.7, 5.1], "RPBE": [-8.2, -4.6, -2.0], "range": [12.6, 10.4, 8.8], "range_without_RPBE": [2.5, 2.1, 1.7]}}, "from_the_gas": {"about": "Of an ideal gas that is trapped at every collision, and then either leaves or takes this step, on 15 sites a nm². It assumes a free way to where the path begins, which may be a ready hole in the layer, so the real chance may be orders of magnitude lower.", "collisions_per_site_and_s_at_10_Pa": [4100.0, 3700.0, 3400.0], "log10_chance_per_collision_if_the_way_in_is_free": {"rev-vdW-DF2": [-1.0, -1.8, -2.3], "r²SCAN+rVV10": [0.0, 0.0, 0.0], "optB88-vdW": [-0.1, -0.6, -1.2], "RPBE": [-35.1, -29.9, -26.2], "range": [35.1, 29.9, 26.2], "range_without_RPBE": [1.0, 1.8, 2.3]}}}, "in_rev-vdW-DF2": {"apart": {"Ir(EtCp)(cod)*": "C to 1 Ir", "H*": "H to 1 Ir"}, "along_the_path": {"before": {"eV_against_the_top_on_the_structures_mesh": -0.56, "parting_C30–H31_Å": 1.14, "bonded": "no bond to the slab"}, "top": {"eV_against_the_top_on_the_structures_mesh": 0.0, "parting_C30–H31_Å": 1.72, "bonded": "C to 1 Ir; H to 1 Ir"}, "after": {"eV_against_the_top_on_the_structures_mesh": -0.21, "parting_C30–H31_Å": 2.5, "bonded": "C to 1 Ir; H to 3 Ir"}}, "at_the_top": {"bonds_to_the_slab_Å": {"C30–Ir(s)": [2.19], "H31–Ir(s)": [1.67]}, "own_bonds_Å": {"C2–C6": 1.53, "Ir1–C9": 2.23, "C6–C9": 1.5, "Ir1–C10": 2.2, "C9–C10": 1.45, "Ir1–C12": 2.3, "C10–C12": 1.44, "Ir1–C14": 2.31, "C12–C14": 1.42, "Ir1–C16": 2.26, "C9–C16": 1.44, "C14–C16": 1.44, "Ir1–C18": 2.15, "Ir1–C20": 2.13, "C18–C20": 1.44, "C20–C22": 1.52, "C22–C25": 1.54, "Ir1–C28": 2.1, "C25–C28": 1.53, "Ir1–C30": 2.2, "C28–C30": 1.44, "C30–C32": 1.51, "C18–C35": 1.51, "C32–C35": 1.54}, "bader_charge_e": 0.35, "bader_charges_e": {"Ir1": 0.56, "C2": 0.03, "C6": 0.08, "C9": -0.06, "C10": -0.11, "C12": -0.08, "C14": -0.09, "C16": -0.12, "C18": -0.09, "C20": -0.07, "C22": 0.06, "C25": 0.04, "C28": -0.1, "C30": -0.23, "C32": 0.05, "C35": 0.05}, "work_function_eV": {"the_layer_alone": 6.1, "with_it": 4.86}, "wavenumbers_cm-1": "825i 29 41 54 66 73 104 110 139 142 153 172 205 227 235 245 260 286 291 313 320 360 376 398 422 429 438 490 529 560 573 609 632 664 695 768 778 791 796 812 816 826 845 867 875 878 887 893 897 958 965 978 986 995 1002 1029 1036 1039 1052 1053 1079 1132 1142 1158 1183 1188 1199 1209 1216 1246 1269 1277 1291 1296 1304 1311 1332 1341 1357 1357 1372 1376 1413 1422 1427 1433 1437 1444 1452 1456 1681 2487 2533 2907 2910 2934 2941 2945 2962 2967 2984 2997 2999 3010 3018 3021 3034 3079 3085 3123 3155", "to_the_nearest_spectators_Å": ["H37–O(l) 2.39", "H7–O(l) 2.55", "H36–O(l) 2.62"], "structure_Å": "Ir1 0.00 0.00 3.77; C2 -2.32 2.86 3.86; H3 -2.85 3.78 4.15; H4 -1.25 3.07 3.82; H5 -2.64 2.60 2.84; C6 -2.62 1.73 4.85; H7 -3.71 1.64 4.98; H8 -2.21 1.98 5.84; C9 -2.09 0.39 4.43; C10 -1.48 -0.61 5.29; H11 -1.28 -0.48 6.35; C12 -1.22 -1.80 4.53; H13 -0.77 -2.72 4.89; C14 -1.63 -1.54 3.19; H15 -1.54 -2.23 2.35; C16 -2.16 -0.21 3.12; H17 -2.58 0.26 2.23; C18 1.80 -0.12 4.93; H19 1.71 -0.94 5.65; C20 1.09 1.09 5.24; H21 0.54 1.10 6.19; C22 1.52 2.47 4.78; H23 0.75 3.19 5.09; H24 2.45 2.78 5.31; C25 1.72 2.55 3.26; H26 1.39 3.53 2.88; H27 2.78 2.46 2.98; C28 0.90 1.46 2.56; H29 0.09 1.88 1.89; C30 1.46 0.20 2.15; H31 0.59 -0.97 1.24; C32 2.76 -0.39 2.64; H33 2.72 -1.48 2.48; H34 3.62 -0.04 1.98; C35 3.08 -0.10 4.12; H36 3.77 -0.87 4.48; H37 3.59 0.86 4.22; Ir(s) 1.32 -0.14 -0.01; O(l) 5.27 2.01 2.96; O(l) -5.25 1.82 2.95; O(l) 5.36 -2.30 2.96"}}, "notes": ["In RPBE the reactant lies above the free molecule at this structure, so barriers and rates from that state mean little there."], "doubts": ["The barrier to getting through the layer from the gas has no estimate here, and may be what limits this step."], "run_times": ["a search for a fragment's layers with the learned potential PET-MAD (212 atoms): 5,103 s on 16 vCPUs (AMD EPYC).", "anneals by molecular dynamics, and relaxations with a learned potential, and not DFT (168 atoms): 141 s on one shared H100.", "relaxations with a learned potential, and not DFT (168 atoms): 1 s on one shared H100.", "rev-vdW-DF2 relaxation of a slab in our DFT code, 4 runs (168 atoms): 200 to 463 s each on 16 vCPUs (AMD EPYC, Intel Xeon).", "a run of our DFT code that needed more memory, 2 runs (168 atoms): 475 to 694 s each on 16 vCPUs (Intel Xeon).", "rev-vdW-DF2 single point on a slab in our DFT code, with a search for lower electronic states, 3 runs (168 to 205 atoms): 722 to 2,315 s each on 32 vCPUs (AMD EPYC, Intel Xeon).", "a search for a fragment's poses with the learned potential PET-MAD (187 atoms): 888 s on 16 vCPUs (AMD EPYC).", "a search for a step's saddles with the learned potential PET-MAD, 2 runs (187 to 205 atoms): 1,685 to 2,669 s each on 16 vCPUs (AMD EPYC).", "a search for a fragment's poses among spectators with the learned potential PET-MAD (205 atoms): 1,012 s on 16 vCPUs (Intel Xeon).", "rev-vdW-DF2 search for a saddle and its ends in our DFT code, with the learned potential PET-MAD choosing the steps (205 atoms): 2,958 s on 16 vCPUs (Intel Xeon).", "r²SCAN+rVV10 single point on a slab in our DFT code, with a search for lower electronic states (168 atoms): 980 s on 16 vCPUs (Intel Xeon).", "optB88-vdW single point on a slab in our DFT code, with a search for lower electronic states (168 atoms): 270 s on 16 vCPUs (AMD EPYC).", "RPBE single point on a slab in our DFT code, with a search for lower electronic states (168 atoms): 236 s on 16 vCPUs (AMD EPYC).", "rev-vdW-DF2 single point on a slab in our DFT code, with a search for lower electronic states (168 atoms): 275 s on 16 vCPUs (Intel Xeon).", "r²SCAN+rVV10 single point on a slab in our DFT code, with a search for lower electronic states (205 atoms): 460 s on 32 vCPUs (AMD EPYC).", "optB88-vdW single point on a slab in our DFT code, with a search for lower electronic states (205 atoms): 158 s on 32 vCPUs (AMD EPYC).", "RPBE single point on a slab in our DFT code, with a search for lower electronic states (205 atoms): 111 s on 32 vCPUs (AMD EPYC).", "rev-vdW-DF2 force constants of an adsorbate by finite differences in our DFT code, 7 runs (205 atoms): 2,074 to 2,908 s each on 16 vCPUs (AMD EPYC, Intel Xeon)."]}